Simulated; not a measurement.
{"formula": "Na2CrSbTe4", "space_group": "P2/m", "property": "relaxed structure and formation energy", "method": {"name": "r²SCAN+rVV10", "program": "dft"}, "notes": ["A learned potential took the relaxation's first steps, and DFT finished it. No distortion of lower symmetry was looked for, except any that an order of spins or orbitals brings, so the crystal may be unstable against one.", "The values with spin–orbit coupling rest on a further run, with no atom moved and the spins started along c. All the others leave it out.", "The hull is built from a list of measured and predicted phases of these elements, in the same method. Most of those were relaxed by a learned potential and then loosely by DFT, which in a few left the potential's cell as it was.", "In our tests the cohesive energies of 22 transition metals missed by 0.4 eV per atom on average, and a compound carries its elements' errors in proportion.", "A label such as Na1 counts that element's sites, in the structure's order.", "Our list of phases has no other structure of this formula, so none was compared.", "r²SCAN+rVV10 can choose the wrong magnetic order, or give one to a crystal that really has none."], "caution": "Some of these results are doubtful; see the notes after them.", "values": {"formation_energy_eV_per_atom": -0.606, "energy_above_hull_meV_per_atom": 37, "cohesive_energy_eV_per_atom": 2.96, "band_gap_eV": 0.06, "gap_is_direct": false, "least_direct_gap_eV": 0.19, "density_g_per_cm3": 5.3, "volume_Å3_per_atom": 28.6, "magnetic_order": "ferromagnetic", "kind_of_order_is_decided_in_this_method": false, "net_moment_μB_per_formula_unit": 3.0, "formation_energy_with_spin_orbit_eV_per_atom": -0.597, "band_gap_with_spin_orbit_eV": 0.0, "dimensions_of_bonding": 3, "is_polar": false, "nearest_neighbours_Å": {"Cr–Te": 2.81, "Sb–Te": 3.02, "Na–Te": 3.12}, "neighbours": {"Na1": "6 Te (4 at 3.12 and 2 at 3.13 Å) [NaTe₆ octahedron, angles 78 to 102°]", "Na2": "6 Te (2 at 3.31 and 4 at 3.32 Å) [NaTe₆ octahedron, angles 79 to 101°]", "Cr": "6 Te (2 at 2.81 and 4 at 2.83 Å) [CrTe₆ octahedron, angles 84 to 96°]", "Sb": "6 Te (4 at 3.02 and 2 at 3.03 Å) [SbTe₆ octahedron, angles 84 to 96°]", "Te1": "2 Cr at 2.83 Å, 1 Sb at 3.03 Å and 3 Na (1 at 3.13 and 2 at 3.32 Å)", "Te2": "1 Cr at 2.81 Å, 2 Sb at 3.02 Å and 3 Na (2 at 3.12 and 1 at 3.31 Å)"}, "lowest_mixture_of_other_formulas": [{"formula": "NaCrTe2", "space_group": "P-3m1", "share_of_atoms": 0.5, "formation_energy_eV_per_atom": -0.754, "structure_is_from": "OQMD"}, {"formula": "NaSbTe2", "space_group": "R-3m", "share_of_atoms": 0.5, "formation_energy_eV_per_atom": -0.532, "structure_is_from": "the Materials Project"}], "energy_above_that_mixture_meV_per_atom": 37}, "structure": {"cell": {"a": 7.307, "b": 4.209, "c": 7.822, "beta": 107.98}, "sites": [["Na", "1a", 0, 0, 0], ["Na", "1e", 0.5, 0.5, 0], ["Cr", "1f", 0, 0.5, 0.5], ["Sb", "1g", 0.5, 0, 0.5], ["Te", "2m", 0.2149, 0, 0.71], ["Te", "2n", 0.2355, 0.5, 0.2759]], "relaxed_in": "r²SCAN+rVV10", "before_relaxation": {"source": "a calculated one from the Alexandria database", "space_group": "P2/m", "cell": {"a": 7.38, "b": 4.243, "c": 7.944, "beta": 107.89}, "sites": [["Na", "1a", 0, 0, 0], ["Na", "1e", 0.5, 0.5, 0], ["Cr", "1f", 0, 0.5, 0.5], ["Sb", "1g", 0.5, 0, 0.5], ["Te", "2m", 0.2109, 0, 0.7049], ["Te", "2n", 0.2338, 0.5, 0.2804]]}}, "notes_on_the_results": {"notes": ["Through its 6 Te, Na1 shares edges with 6 Na, 4 Cr and 2 Sb, and corners with 6 Sb. Through its 6 Te, Na2 shares edges with 6 Na, 2 Cr and 4 Sb, and corners with 6 Cr. Through its 6 Te, Cr shares edges with 6 Na, 2 Cr and 4 Sb, and corners with 6 Na. Through its 6 Te, Sb shares edges with 6 Na, 4 Cr and 2 Sb, and corners with 6 Na.", "The formation energy is relative to bcc Na, antiferromagnetic bcc Cr, rhombohedral Sb and trigonal Te.", "The magnetic order is undecided, since the lowest states are too close to rank with confidence.", "The gap depends on the order: in r²SCAN+rVV10 and on the same k-points, another state, with opposed spins and no net moment, has a gap of 0.39 eV.", "The band gap is indirect, from a point near k = (0.5, 0.1, 0) to the zone-boundary point k = (0.5, 0, −0.5). Both edges of the gap belong to the majority spin. The least direct gap within one spin lies at the zone-boundary point k = (0, 0.5, 0). Here k is in the reciprocal axes of the conventional cell.", "With spin–orbit coupling any gap is at most 0.02 eV.", "Calculated moments can open a gap as narrow as this crystal's in one that is really a metal, as r²SCAN's do in TaSe₂, though a real gap may also be wider."], "on_the_method": {"known_error": "On compounds with a large volume per atom in our tests, it missed measured formation enthalpies by 0.06 eV per atom and volumes by 1.7% on average. Its competing phases and elements may have used any of our builds. Put on one zero, their energies agreed within 0.13 meV per atom in nine of ten, but about one magnetic run in fifty ended in another state."}}, "run_times": {"relaxation_and_ground_state": ["The learned potential PET-OMat, first guess at the structure, which DFT may not use (8 atoms): 10 s on 4 vCPUs (AMD EPYC).", "r²SCAN+rVV10 single point (8 atoms, 48 k-points, spin-polarised): 27 s on 4 vCPUs (Intel Xeon).", "r²SCAN+rVV10 single point, 18 runs (spin-polarised): from 5 s (8 atoms, 150 k-points, light settings) to 46 s (16 atoms, 216 k-points) on 16 vCPUs, summing to 4.8 min.", "r²SCAN+rVV10 relaxation (8 atoms, 80 k-points, spin-polarised, 6 steps): 26 s on 16 vCPUs (Intel Xeon).", "r²SCAN+rVV10 single point with band energies, 4 runs (8 atoms, spin-polarised): from 10 s (120 k-points, bands at 17 k-points) to 33 s (432 k-points, bands at 282 k-points) on 16 vCPUs, summing to 75 s.", "r²SCAN+rVV10+SOC single point with band energies (8 atoms, 120 k-points, bands at 17 k-points): 37 s on 16 vCPUs (Intel Xeon).", "Together these used 1.9 vCPU-hours."]}}